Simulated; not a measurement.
{"formula": "Ti6GaAl", "space_group": "P-6m2", "property": "plasma frequency and Fermi velocity", "method": {"name": "r²SCAN", "program": "The DFT code and BoltzTraP2 26.3.1", "known_error": "In our tests on 28 metals, its plasma frequencies missed the measured ones by 13% in the median and were mostly too high, most of all in the magnets Fe and FeSn, at 1.7 and 2.6 times the measured."}, "notes": ["BoltzTraP2 interpolated the bands from 840 irreducible k-points. The sums over the Fermi surface are at 300 K, without spin–orbit coupling. The plasma frequency is Drude's, unscreened. All electrons are taken to have one mean free path λ, which isn't calculated. Correlations that make electrons heavier are left out.", "These are the figures of the magnetic order that is given, and can change much with that order."], "caution": "The crystal's structure or ground state is in some doubt; see the notes after the results.", "structure": {"cell": {"a": 5.717, "c": 4.636}, "sites": [["Ti", "3j", 0.4966, 0.5034, 0], ["Ti", "3k", 0.8372, 0.1628, 0.5], ["Ga", "1a", 0, 0, 0], ["Al", "1d", "1/3", "2/3", 0.5]], "relaxed_in": "r²SCAN", "starting_structure": "a calculated one from the Open Quantum Materials Database"}, "values": {"plasma_frequency_eV": 1.47, "rms_fermi_velocity_1e5_m_per_s": 2.02, "resistivity_times_mean_free_path_1e-16_ohm_m2": 51.1, "lowest_plasma_frequency_eV": 1.29, "highest_plasma_frequency_eV": 1.77, "resistivity_times_mean_free_path_along_best_axis_1e-16_ohm_m2": 36.0, "resistivity_times_mean_free_path_along_worst_axis_1e-16_ohm_m2": 64.7, "spin_polarisation_of_current_percent": 4}, "ground_state": {"method": "r²SCAN", "program": "dft", "energy_above_hull_meV_per_atom": 0, "magnetic_order": "ferrimagnetic", "kind_of_order_is_decided_in_this_method": false}, "notes_on_the_results": {"notes": ["The plasma frequency is 1.29 eV in the ab plane and 1.77 along c, with a root mean square of 1.47.", "The resistivity times λ is 64.7 × 10⁻¹⁶ Ω m² in the ab plane and 36.0 along c, with a harmonic mean of 51.1.", "The mean plasma frequency is 1.06 eV for the spin of the positive moments and 1.02 eV for the spin of the negative moments, which add in squares. In these sums the two spins have 0.18 and 0.15 states per eV and atom, with root-mean-square velocities of 1.97 and 2.08 × 10⁵ m/s. With one relaxation time, the current's spin polarisation is 4%, in favour of the spin of the positive moments.", "The remaining notes are on the crystal's structure and ground state.", "DFT often gives a metal weak moments that the real one lacks, so this one's may not be real."]}, "run_times": {"this_property": ["r²SCAN single point with band energies, 7 runs (8 atoms, 891 k-points, spin-polarised): from 15 s (bands at 60 k-points) to 40 s (bands at 840 k-points) on 16 vCPUs (AMD EPYC), summing to 3.3 min.", "BoltzTraP2, band interpolation and Boltzmann transport, 4 runs (8 atoms): from 6 s (17 bands, 60 irreducible k-points) to 17 s (18 bands, 840 irreducible k-points) on 4 vCPUs (AMD EPYC), summing to 39 s.", "Together these used 56 vCPU-minutes."]}}